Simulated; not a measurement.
{"formula": "AgInTeS", "space_group": "Cc", "property": "Bader charges", "method": {"name": "r²SCAN+rVV10, with Bader's analysis of the density", "program": "our DFT code", "known_error": "In our tests on over 100 crystals, our DFT code's and VASP's mean charges of an element differed by 0.01 e in the median, and by about 0.3 e at most, in perchlorates, where our DFT code's match a calculation with all the electrons."}, "notes": ["A Bader charge is not an oxidation state: in a salt it's usually smaller, and in an alloy it also counts how the atoms share the space.", "Our own script averages the atoms' charges, and gives any maximum of the density on a bond between two like atoms of a non-metal or metalloid to those atoms.", "The values leave out spin–orbit coupling.", "The remaining notes are on the crystal's structure and ground state.", "r²SCAN+rVV10 puts Cu's and Ag's filled d levels too high, so such a compound's gap is typically 0.6 to 1.1 eV too narrow, and can close."], "structure": {"cell": {"a": 8.686, "b": 8.733, "c": 7.319, "beta": 124.99}, "sites": [["Ag", "4a", 0, 0.158, 0], ["In", "4a", 0.0338, 0.3859, 0.5003], ["Te", "4a", 0.1425, 0.1167, 0.7463], ["S", "4a", 0.1462, 0.3861, 0.2535]], "relaxed_in": "r²SCAN+rVV10", "starting_structure": "a calculated one from the Open Quantum Materials Database"}, "values": {"mean_charges_e": {"Ag": 0.3, "In": 1.08, "Te": -0.5, "S": -0.88}, "mean_basin_volumes_Å3": {"Ag": 23.8, "In": 21.6, "Te": 40.1, "S": 28.2}}, "ground_state": {"method": "r²SCAN+rVV10", "program": "our DFT code", "energy_above_hull_meV_per_atom": 34, "magnetic_order": "none"}, "run_times": {"this_property": ["Our DFT code, r²SCAN+rVV10 single point with Bader charges (8 atoms, 180 k-points): 46 s on 4 vCPUs (Intel Xeon)."]}}